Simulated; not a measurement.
{"series": "Core levels of the products of the adsorption of the compounds MH4 on Ir(111), with a quarter layer of O in fcc hollows (2×2)", "what_changes": "the central atom M", "about": "These values are gathered from the members' own records, and the series may have further members that aren't given here. A pair of members is compared in the methods that have both. The methods disagree on it if two put it in opposite orders, each by more than any stated margin, and it's otherwise too close to tell if one is within that margin. Signs are counted likewise. A percentage is null where the mean size is within the margin. Agreement between methods doesn't show that they're right.", "quantities": [{"quantity": "shift of the named atom's line from the free molecule's, in eV", "methods_and_checks": ["Plane-wave PAW DFT in VASP 6.6.1, as the difference of total energies with and without a core hole, corrected on a surface for the hole's periodic images. Each functional takes the same structure, which r²SCAN+rVV10 in our DFT code relaxed, mostly from a learned potential's proposal. Each element's binding energies are tied to one measured line, so the functionals' agreement on their size shows little, and it's their changes between members that test them. The runs have a frozen core, and on our test molecules r²SCAN's 2p shifts of Al, Si, P and S were on average 6 to 7% larger than all-electron PySCF's, by up to 0.6 eV, and some metals' were off by as large a share or more. A small shift whose initial- and final-state parts nearly cancel can be off by a larger one. A member with unlike atoms of an element gives the sort that its note names. Unless the quantity names an element, that atom can be of another element from one member to the next, as the one that binds comes first. Outside metals each face has its own zero, its vacuum level, so a change of binding energy between faces includes that of their potentials, and spectra wouldn't show it as it stands. Members can differ in their site and coverage, and their own records have the known errors."], "members": [{"member": "SiH4", "note": "2p3/2 of Si in SiH2, bonded to 2 H, and to O and Ir of the surface; counted from free SiH4's Si bonded to 4 H; its sort is unchecked against measurements", "r²SCAN": -1.36, "RPBE": -1.56, "PBEsol": -1.33}, {"member": "GeH4", "note": "3d5/2 of Ge in GeH2, bonded to 2 H, and to 2 Ir of the surface; counted from free GeH4's Ge bonded to 4 H; its sort is unchecked against measurements", "r²SCAN": -2.13, "RPBE": -2.23, "PBEsol": -1.99}], "agreement": {"margin": 0.1, "all methods": {"on_each_member's_sign": {"agree": 2, "disagree": 0}, "on_each_pair's_order": {"agree": 1, "disagree": 0}}, "RPBE against r²SCAN": {"on_each_member's_sign": {"agree": 2, "disagree": 0}, "on_each_pair's_order": {"agree": 1, "disagree": 0}, "mean_difference": -0.15, "mean_absolute_difference_as_percent_of_the_mean_size": 8.6, "mean_absolute_difference_in_changes_between_members_as_percent_of_their_mean_size": 13.0}, "PBEsol against r²SCAN": {"on_each_member's_sign": {"agree": 2, "disagree": 0}, "on_each_pair's_order": {"agree": 1, "disagree": 0}, "mean_difference": 0.085, "mean_absolute_difference_as_percent_of_the_mean_size": 4.9, "mean_absolute_difference_in_changes_between_members_as_percent_of_their_mean_size": 14.3}}}, {"quantity": "shift from the substrate's own line, of a surface atom that the species has changed, in eV", "methods_and_checks": ["Plane-wave PAW DFT in VASP 6.6.1, as the difference of total energies with and without a core hole, corrected on a surface for the hole's periodic images. Each functional takes the same structure, which r²SCAN+rVV10 in our DFT code relaxed, mostly from a learned potential's proposal. Each element's binding energies are tied to one measured line, so the functionals' agreement on their size shows little, and it's their changes between members that test them. The runs have a frozen core, and on our test molecules r²SCAN's 2p shifts of Al, Si, P and S were on average 6 to 7% larger than all-electron PySCF's, by up to 0.6 eV, and some metals' were off by as large a share or more. A small shift whose initial- and final-state parts nearly cancel can be off by a larger one. A member with unlike atoms of an element gives the sort that its note names. Unless the quantity names an element, that atom can be of another element from one member to the next, as the one that binds comes first. Outside metals each face has its own zero, its vacuum level, so a change of binding energy between faces includes that of their potentials, and spectra wouldn't show it as it stands. Members can differ in their site and coverage, and their own records have the known errors."], "members": [{"member": "SiH4", "note": "4f7/2 of surface Ir bonded to H and 9 Ir, and to Si of the species; its sort is unchecked against measurements", "r²SCAN": -0.09, "RPBE": -0.1, "PBEsol": -0.14}, {"member": "GeH4", "note": "4f7/2 of surface Ir bonded to O and 9 Ir, and to Ge of the species; its sort is unchecked against measurements", "r²SCAN": -0.01, "RPBE": -0.02, "PBEsol": -0.02}], "agreement": {"margin": 0.1, "all methods": {"on_each_member's_sign": {"agree": 0, "disagree": 0, "too_close_to_tell": 2}, "on_each_pair's_order": {"agree": 0, "disagree": 0, "too_close_to_tell": 1}}, "RPBE against r²SCAN": {"on_each_member's_sign": {"agree": 0, "disagree": 0, "too_close_to_tell": 2}, "on_each_pair's_order": {"agree": 0, "disagree": 0, "too_close_to_tell": 1}, "mean_difference": -0.01, "mean_absolute_difference_as_percent_of_the_mean_size": null, "mean_absolute_difference_in_changes_between_members_as_percent_of_their_mean_size": null}, "PBEsol against r²SCAN": {"on_each_member's_sign": {"agree": 0, "disagree": 0, "too_close_to_tell": 2}, "on_each_pair's_order": {"agree": 0, "disagree": 0, "too_close_to_tell": 1}, "mean_difference": -0.03, "mean_absolute_difference_as_percent_of_the_mean_size": null, "mean_absolute_difference_in_changes_between_members_as_percent_of_their_mean_size": null}}}]}